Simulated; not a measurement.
{"film": "amorphous InGaZnO₄ (cooled at 3 K/ps)", "defect": "one added H", "method": "Plane-wave PAW DFT in VASP 6.6.1, with the potentials In_d, Ga_d_GW, Zn, O and H, at 450 eV, in a periodic amorphous cell of about 72 metal atoms, made self-consistent at the one k-point (¼, ¼, ¼). Each run begins with a rough one in PBEsol, which in a charged cell gives a BRMIX warning, as it starts from neutral atoms. Every run is a single point at a structure that r²SCAN relaxed in our DFT code, in a cell that a learned potential had quenched. A defect's structure is a minimum from a search about one site. It needn't be the lowest there, nor its charge the stable one. The cell has one defect for about 100 O, and a uniform background cancels any charge. Its O are matched to the perfect film's by the least movement, which also names any vacant site, and a distance from the defect is from the nearest of that site and its H. r²SCAN and LAK are meta-GGAs, and HSE06 is a screened hybrid. A shift is a core electron's binding energy, as XPS sees it, less its element's mean in the perfect cell. An initial-state shift has no hole, and is that of the depth of r²SCAN's 1s level, for the metals too. A shift with the hole comes from the cost in total energy of taking an electron from one atom's O 1s, In 3d, Ga 2p or Zn 2p shell and out of the cell, while the valence electrons relax, without spin, and the atoms and the other core electrons are held. That cost less the 1s level's depth is set against its mean over eight O, or two atoms of that metal, drawn at random from the perfect cell, and the difference is added to the initial-state shift. A defect's cell is aligned with the perfect one on the levels of the half of the atoms that lie furthest from the defect. The atoms described are any hydroxyl's O, the nearest metal to any H on metal and, where electrons are trapped, the nearby metal or pair of metals whose spheres gain most s electrons in r²SCAN. Beside an H, those must also match the metals that hold the electrons in our DFT code. If that leaves no O or no metal, the most changed one is added, which is that within 4 Å whose 1s level the defect moves most, up or down. In, Ga and Zn count as bonded to O within 2.65, 2.35 and 2.5 Å, and to H within 2.45, 2.2 and 2.25, and H to O within 1.3.", "film's_making": "The film is modelled by 8 cubic, periodic and stoichiometric cells of 168 atoms, with no surface and no hydrogen of their own. A learned potential cooled each from a melt, at 3 K/ps from 1,900 to 700 K, at no pressure. r²SCAN relaxed the cells to zero pressure, though a cube keeps a shear stress of about 1 GPa, and aged them: it put a vacancy (neutral, and +2) or a proton at each O, or a hydride beside each metal atom, relaxed, undid that and relaxed again, and kept any form that was over 0.04 eV lower with no O–O or metal–metal bond. A wider search can still find lower ones. A sputtered or ALD film isn't made so, and its structure may differ.", "known_errors": "An initial-state shift can have the wrong sign beside a defect: in our first 450 or so defects, r²SCAN's hole added 0.4 to 1.0 eV at a hydroxyl, and took 0.3 to 1.0 eV from a metal with trapped electrons, 0.2 ± 0.1 from a hydride's metal and 0.1 ± 0.2 from an O beside a vacancy. Beside a charged defect that was alone, with no free carriers, the shifts would be roughly 0.2 eV higher for each positive charge and lower for each negative one, which can be 100% of them, and that isn't added. The few drawn atoms leave the zero of the shifts with a hole unsure by about 0.04 eV, or 8% of a shift of 0.5 eV. In five defects' cells, a cutoff of 600 eV or four k-points moved r²SCAN's shifts by at most 0.01 eV, or 2% of their mean size. Between gases, such shifts were within about 5% of those of PySCF with all electrons, though each metal had only two or three gases. No larger cell was tried, and no second code has repeated a film.", "lab_check": "Against hydroxyls' measured O 1s shifts in eight crystalline hydroxides and oxyhydroxides, r²SCAN's were 14% (0.16 eV) off on average, mostly too small, which passes our bar of 25%. LAK's and HSE06's were 12% off. In amorphous InGaZnO₄, ZnGa₂O₄ and ZnAl₂O₄, seven separations of O 1s from a metal's line, less the same in that metal's own oxide, were 92% (0.23 eV) off in r²SCAN, which misses that bar, though the sources themselves scatter by 0.1 to 0.3 eV. The shifts of metal–metal bonds in GaSe and InSe had the right sign and were 33% too small, but are too few for a test. No shift at a vacancy or a hydride was checked.", "series": "XPS shifts: added H atoms in amorphous InGaZnO₄ (cooled at 3 K/ps)", "cell": {"name": "cell 5, site 91", "atoms_with_no_defect": "In24 Ga24 Zn24 O96", "side_Å": 12.88, "film's_density_g/cm³": 5.88}, "charge": "−1", "hydrogen_is": "a hydroxyl", "atoms_within_4_Å_of_the_defect_or_described_below,_by_their_numbers_in_this_cell,_xyz_in_Å": "H 168: 0.00 0.00 0.00; O 142: -0.91 0.04 0.32; O 91: 0.90 -1.16 1.80; Ga 33: -1.15 -1.47 1.46; O 105: 0.25 2.02 -1.45; In 12: -0.99 2.35 0.26; O 148: 0.49 -2.46 -0.70; O 106: 2.60 -0.37 -0.63; Ga 42: 2.00 -1.81 0.34; O 145: -1.37 -0.56 -2.46; Ga 37: -0.03 -1.78 -2.29; Zn 49: 0.99 0.48 2.87; Ga 29: 0.96 0.95 -2.77; O 146: -0.41 1.83 2.48; O 126: -2.79 -1.88 0.38; Zn 59: -2.86 -1.20 -1.43; O 101: 1.30 -0.84 -3.20; O 139: 2.87 2.07 0.58; Zn 53: -2.39 1.16 2.44; O 167: -2.15 -0.74 2.92; O 160: -0.87 -3.27 1.81", "about_this_form": ["Its H is bonded as at charge +1, and metals nearby trap the two further electrons. Except in Ga-rich films with no In, such forms nearly always lie over their site's form at +1 in HSE06, even with the Fermi level at the conduction edge."], "atoms": [{"line": "O 1s of atom 142", "is": "a hydroxyl's O", "neighbours_(and_how_many_O_each_metal_has)": "Ga at 1.91 Å (5 O), In at 2.31 Å (3 O); H at 0.967 Å", "from_the_defect_Å": 0.97, "in_the_perfect_film": "Zn at 2.00 Å (5 O), Zn at 2.02 Å (5 O), Zn at 2.05 Å (4 O), In at 2.18 Å (5 O)", "moved_from_there_Å": 1.58, "initial-state_shift_in_r²SCAN_eV": 0.09, "of_which_the_change_from_the_perfect_film_eV": 0.29, "shift_with_the_hole_eV": {"r²SCAN": 0.7, "LAK": 0.81, "HSE06": 0.68}}, {"line": "In 3d of atom 12", "is": "a metal with a share of the trapped electrons", "neighbours": "O at 2.14, 2.31 and 2.35 Å; nearest metal Zn at 2.77 Å", "from_the_defect_Å": 2.56, "in_the_perfect_film": "O at 2.05, 2.12, 2.18, 2.18 and 2.35 Å; nearest metal Zn at 2.90 Å", "moved_from_there_Å": 1.59, "s_electrons_gained_in_r²SCAN": 0.26, "initial-state_shift_in_r²SCAN_eV": 0.46, "of_which_the_change_from_the_perfect_film_eV": 0.02, "shift_with_the_hole_eV": {"r²SCAN": -0.15, "LAK": -0.12, "HSE06": -0.15}}], "other_atoms_within_4_Å": {"columns": "the atom (and its neighbours), its distance from the defect in Å, its initial-state shift in r²SCAN, and the change in that from the perfect film, in eV", "rows": ["O 91 (Ga2Zn2, was InGaZn) 2.33 -0.13 -0.23", "Ga 33 (5 O, was 4 O) 2.37 -0.01 -0.20", "O 105 (InGaZn) 2.50 -0.13 -0.40", "O 148 (InGa2) 2.60 0.08 -0.17", "O 106 (Ga2Zn) 2.70 -0.76 -0.37", "Ga 42 (4 O) 2.72 -0.09 -0.36", "O 145 (GaZn2) 2.87 -0.29 -0.29", "Ga 37 (4 O) 2.90 -0.08 -0.05", "Zn 49 (4 O) 3.07 -0.05 -0.33", "Ga 29 (4 O) 3.08 0.53 0.01", "O 146 (InGaZn2) 3.11 0.42 0.12", "O 126 (InGaZn2) 3.38 -0.13 -0.46", "Zn 59 (4 O) 3.41 0.06 -0.10", "O 101 (InGa2) 3.56 0.41 0.03", "O 139 (InGaZn, was In2GaZn) 3.58 -0.48 -0.86", "Zn 53 (4 O, was 5 O) 3.60 0.34 0.43", "O 167 (InGaZn, was In2GaZn) 3.70 0.14 -0.24", "O 160 (InGa2, was InGa2Zn) 3.84 -0.31 -0.60"]}, "initial-state_shifts_in_r²SCAN_of_the_cell's_95_O_other_than_a_hydroxyl's": {"mean_change_from_the_perfect_film_of_the_11_within_4_Å_eV": -0.32, "greatest_eV": {"here": 0.71, "at_the_same_sites_in_the_perfect_film": 0.79}, "number_over_+0.8_eV": {"here": 0, "at_the_same_sites_in_the_perfect_film": 0}}, "rough_addition_to_the_shifts_beside_the_defect_if_it_were_alone,_with_no_background_or_free_carriers,_as_a_point_charge_in_the_film's_calculated_static_permittivity_eV": -0.2, "mean_seconds_for_one_hole_on_16_vCPUs,_with_the_last_two_starting_from_r²SCAN's_orbitals": {"the start in PBEsol": 316, "r²SCAN": 503, "LAK": 592, "HSE06": 2890}, "run_times": ["r²SCAN ground state, with core levels and field gradients, in VASP, 2 runs (168 to 169 atoms): 675 to 863 s each on 16 vCPUs (AMD EPYC, Intel Xeon).", "single points with a core hole in r²SCAN, then LAK, then HSE06, in VASP, 2 runs (169 atoms): 4,060 to 4,546 s each on 16 vCPUs (Intel Xeon).", "LAK ground state, with core levels and field gradients, in VASP (169 atoms): 722 s on 16 vCPUs (Intel Xeon).", "HSE06 ground state, with core levels and field gradients, in VASP (169 atoms): 3,350 s on 16 vCPUs (Intel Xeon)."]}